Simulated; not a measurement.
{"material": "amorphous SiO₂/largely crystalline HfO₂ with an oxide layer of 50% Ca and 50% Pb", "family": "dipole layers between amorphous silica and largely crystalline hafnia", "design": {"dopant": "Ca", "codopant": "Pb", "share": 50}, "added_cations_1e14_per_cm2": {"Ca": 3.63, "Pb": 3.63}, "method": "Learned potentials made this structure. NEP89 quenched the two films, and PET-MAD relaxed them, and then, with every mass set to 25 u, melted the middle of the stack at 5000 K, held it at 3200 K for 4.5 ps, cooled it to 1400 K in 9 ps and then to 100 K, and relaxed it. r²SCAN at 500 eV (PAW, Γ point, dipole correction) then relaxed it for up to 12 steps, towards 0.12 eV/Å. Atoms tagged 0 stayed where the potentials put them, and those tagged 2 moved as one body. The undoped stacks' and crystalline oxides' values were calculated beforehand in the DFT code, with the same PAW files. A threshold shift is the vacuum step of a blank, which is the same stack with a layer of HfO₂, less this stack's.", "check_against_measurements": "This method missed its check: for six elements, differences between mean shifts were 0.32 V off, where 0.25 was allowed and predicting no change gives 0.44. That supports a large change's direction, and not its size. The other quantities are unchecked. No measured shift was compared for Ca. No measured shift was compared for Pb.", "limits": "There is no silicon channel, gate metal or fixed charge, and the layer was put at the interface by hand. The potentials have no explicit long-range electrostatics. PET-MAD's energies favour large dipoles more than r²SCAN's do, so it probably exaggerates differences between layers. The slab's free faces can set its gap. The melt's height is fixed by an assumed volume for each oxide, which the added thickness mostly repeats.", "note": "This is one small glass. Its step scatters from glass to glass by 0.6 to 1.2 V, depending on the layer, so only the mean of many is a prediction. A state's shares are as the DFT code divides it among the atoms, and another division would give other shares.", "zero_of_the_shifts": "The blank only adds HfO₂ to HfO₂, which should shift nothing, yet its vacuum step lies 0.26 ± 0.05 V from that of the stack with no layer, for an unknown cause. So the zero of these shifts is unsure by about that much, and those from the blank were mostly more negative than the measured ones.", "threshold_shift_of_all_cells_V": {"mean": -0.841, "standard_error": 0.073, "cells": 128, "mean_from_the_stack_with_no_layer": -0.576}, "r2SCAN": {"vacuum_step_hafnia_less_silica_eV": -1.27, "slab_gap_eV": 3.407, "highest_filled_state_shares": {"O": 0.74, "Si": 0.02, "Hf": 0.02, "Pb": 0.22, "Ca": 0.01}, "lowest_empty_state_shares": {"O": 0.39, "Si": 0.01, "Hf": 0.03, "Pb": 0.56, "Ca": 0.01}, "threshold_shift_V": 0.523, "largest_force_left_eV_per_angstrom": 0.106, "dopants": {"Ca": {"effective_coordination_number": 4.54, "oxygen_bond_angstrom": 2.298, "share_of_its_oxygens_on_Si": 0.53, "share_of_its_oxygens_on_Hf": 0.47}, "Pb": {"effective_coordination_number": 3.0, "oxygen_bond_angstrom": 2.322, "share_of_its_oxygens_on_Si": 0.55, "share_of_its_oxygens_on_Hf": 0.45}}, "Si_O_Si_bridges": 45, "oxygens_on_one_Si": 7, "O_O_bonds": 0}, "structure_from_the_learned_potentials": {"cell_angstrom": [10.5, 10.5, 29.0], "elements": "O Si Si O Si Si O O O O O O O O Si Si O Si O O Si O Si O O O O O O O O O Si Si Si Si O Si O O O O O O O O O Si Si Si O O Si O Si Si Si O O Si O Si O O O O O O O O Si O O O O Hf O Hf Hf O O Hf O O Hf O O O O O O O O O Hf O O O O Hf Hf O Hf Hf Hf O O Hf O Hf O O Hf Hf Hf O Hf O Hf Hf O Hf O O O O O O O O O O O O Hf O O Hf O O Hf Hf O O Pb O Ca O Pb O O O Ca Ca O O Pb Ca O Pb", "tags": "0011110101001001111010101000011110000011100111111000010001011110000010012121122121112112222211121212122112222122222112121111111221211112222112121111111111111111", "positions_angstrom": [[3.792, 8.636, 7.665], [7.759, 6.128, 5.932], [9.797, 1.079, 9.41], [6.192, 1.835, 13.168], [10.408, 8.796, 8.909], [0.202, 0.683, 13.677], [2.529, 9.743, 5.736], [4.066, 5.018, 9.899], [0.84, 8.974, 7.539], [9.66, 7.35, 9.003], [9.82, 1.981, 8.068], [0.315, 0.647, 6.048], [0.657, 0.882, 10.224], [5.934, 2.507, 5.642], [5.158, 8.145, 8.406], [5.491, 1.349, 11.854], [8.14, 3.751, 11.944], [3.126, 1.349, 9.012], [4.412, 2.615, 11.442], [5.305, 6.587, 8.024], [3.437, 3.648, 10.677], [7.894, 6.068, 7.543], [4.451, 8.955, 11.557], [7.062, 10.428, 5.596], [6.654, 3.241, 9.582], [6.581, 5.103, 5.484], [7.075, 1.338, 7.794], [5.059, 8.904, 5.358], [7.426, 7.683, 5.523], [4.96, 8.478, 10.001], [1.219, 0.142, 12.494], [6.204, 0.944, 10.429], [8.102, 3.468, 10.349], [0.003, 4.905, 6.071], [1.467, 10.311, 6.821], [2.9, 5.617, 5.865], [6.392, 8.9, 7.664], [5.436, 4.038, 5.949], [2.797, 8.932, 11.597], [0.893, 8.864, 10.2], [8.815, 2.01, 10.284], [0.161, 3.307, 5.918], [8.515, 2.015, 5.745], [4.786, 7.694, 12.508], [1.109, 1.265, 14.892], [8.437, 3.839, 14.554], [2.731, 2.872, 9.462], [9.139, 3.371, 13.201], [6.114, 1.756, 9.027], [7.073, 1.446, 6.175], [10.377, 5.223, 7.67], [4.625, 1.343, 8.373], [3.629, 8.592, 6.029], [8.784, 4.808, 9.685], [6.535, 8.962, 6.025], [9.963, 1.967, 6.447], [4.356, 5.309, 8.289], [2.428, 4.388, 11.735], [9.2, 5.596, 5.35], [1.534, 4.739, 13.141], [3.039, 0.357, 10.27], [1.658, 10.178, 10.944], [9.348, 10.043, 8.989], [1.372, 5.433, 5.397], [4.016, 4.548, 5.278], [2.956, 5.472, 7.49], [5.168, 4.098, 7.564], [2.117, 0.875, 7.894], [0.04, 4.207, 12.92], [3.246, 7.139, 5.457], [9.157, 5.873, 8.523], [4.886, 10.361, 12.217], [4.305, 7.35, 23.722], [2.428, 3.974, 17.964], [0.807, 10.164, 23.677], [6.07, 10.301, 19.64], [4.289, 9.087, 20.041], [0.807, 3.544, 22.187], [4.307, 8.796, 22.2], [9.611, 3.802, 18.045], [6.059, 4.959, 21.706], [2.56, 5.238, 19.616], [7.853, 3.791, 20.042], [6.073, 6.518, 18.027], [4.306, 3.543, 22.189], [9.757, 1.263, 17.989], [2.45, 1.419, 18.029], [6.059, 10.209, 21.716], [0.806, 4.909, 23.662], [7.804, 10.163, 23.677], [7.809, 4.91, 23.662], [2.557, 4.958, 21.706], [4.328, 6.326, 19.79], [7.801, 6.304, 19.807], [2.594, 10.444, 19.519], [7.804, 2.106, 23.718], [10.046, 9.801, 14.29], [7.804, 7.35, 23.721], [7.716, 1.025, 19.547], [6.056, 6.205, 23.292], [0.813, 7.776, 18.253], [4.305, 2.104, 23.72], [0.807, 8.797, 22.203], [0.808, 2.523, 18.495], [7.959, 2.519, 18.211], [2.557, 2.429, 21.905], [9.557, 7.683, 21.911], [7.806, 8.796, 22.201], [9.555, 10.209, 21.721], [6.074, 5.117, 19.554], [6.056, 7.682, 21.909], [2.556, 10.21, 21.718], [9.556, 6.204, 23.292], [9.555, 0.962, 23.301], [2.556, 6.205, 23.292], [0.802, 9.07, 20.003], [9.506, 5.19, 19.574], [0.806, 2.106, 23.717], [9.617, 10.408, 19.597], [6.056, 0.958, 23.299], [4.374, 2.776, 16.129], [7.734, 7.75, 18.284], [7.791, 8.004, 16.168], [4.238, 7.468, 16.159], [0.821, 3.808, 20.066], [6.118, 3.593, 18.118], [4.569, 1.059, 19.25], [9.556, 2.43, 21.907], [4.31, 10.162, 23.674], [9.579, 1.772, 13.203], [4.308, 4.909, 23.663], [0.748, 6.336, 19.731], [7.429, 1.518, 16.614], [0.836, 1.087, 19.937], [4.324, 7.741, 18.251], [9.557, 4.958, 21.705], [6.055, 2.43, 21.906], [7.805, 3.545, 22.188], [2.557, 7.684, 21.91], [4.221, 3.807, 19.959], [4.126, 2.709, 18.085], [2.556, 0.96, 23.3], [7.834, 9.018, 20.024], [0.806, 7.35, 23.721], [5.739, 8.447, 14.927], [2.529, 9.083, 18.069], [6.506, 2.797, 15.075], [1.649, 6.354, 13.26], [3.159, 1.993, 14.381], [2.301, 4.097, 14.401], [2.572, 6.585, 18.058], [9.453, 6.527, 17.911], [2.714, 5.694, 16.015], [8.909, 10.335, 16.197], [6.031, 9.101, 18.044], [9.575, 9.093, 18.045], [1.633, 8.625, 14.469], [2.889, 6.719, 11.4], [0.835, 7.36, 16.16], [9.284, 6.319, 15.6]]}, "structure_after_r2SCAN": {"cell_angstrom": [10.5, 10.5, 29.0], "elements": "O Si Si O Si Si O O O O O O O O Si Si O Si O O Si O Si O O O O O O O O O Si Si Si Si O Si O O O O O O O O O Si Si Si O O Si O Si Si Si O O Si O Si O O O O O O O O Si O O O O Hf O Hf Hf O O Hf O O Hf O O O O O O O O O Hf O O O O Hf Hf O Hf Hf Hf O O Hf O Hf O O Hf Hf Hf O Hf O Hf Hf O Hf O O O O O O O O O O O O Hf O O Hf O O Hf Hf O O Pb O Ca O Pb O O O Ca Ca O O Pb Ca O Pb", "tags": "0011110101001001111010101000011110000011100111111000010001011110000010012121122121112112222211121212122112222122222112121111111221211112222112121111111111111111", "positions_angstrom": [[3.792, 8.636, 7.665], [7.759, 6.128, 5.932], [9.798, 1.073, 9.404], [6.257, 1.824, 13.045], [10.401, 8.794, 8.901], [0.147, 0.558, 13.655], [2.529, 9.743, 5.736], [4.099, 5.003, 9.89], [0.84, 8.974, 7.539], [9.653, 7.35, 8.998], [9.82, 1.981, 8.068], [0.315, 0.647, 6.048], [0.656, 0.868, 10.212], [5.934, 2.507, 5.642], [5.158, 8.145, 8.406], [5.51, 1.301, 11.781], [8.086, 3.706, 11.924], [3.131, 1.33, 9.003], [4.422, 2.568, 11.352], [5.305, 6.587, 8.024], [3.457, 3.612, 10.59], [7.894, 6.068, 7.543], [4.443, 8.917, 11.524], [7.062, 10.428, 5.596], [6.638, 3.227, 9.569], [6.581, 5.103, 5.484], [7.075, 1.338, 7.794], [5.059, 8.904, 5.358], [7.426, 7.683, 5.523], [4.97, 8.469, 9.99], [1.202, 0.108, 12.468], [6.233, 0.887, 10.374], [8.084, 3.458, 10.326], [0.003, 4.905, 6.071], [1.467, 10.311, 6.821], [2.9, 5.617, 5.865], [6.392, 8.9, 7.664], [5.436, 4.038, 5.949], [2.795, 8.899, 11.581], [0.881, 8.849, 10.192], [8.816, 2.01, 10.269], [0.161, 3.307, 5.918], [8.515, 2.015, 5.745], [4.77, 7.643, 12.47], [1.032, 1.153, 14.88], [8.436, 3.706, 14.512], [2.741, 2.866, 9.373], [9.093, 3.221, 13.133], [6.11, 1.745, 9.01], [7.073, 1.446, 6.175], [10.377, 5.223, 7.67], [4.625, 1.343, 8.373], [3.629, 8.592, 6.029], [8.768, 4.808, 9.684], [6.535, 8.962, 6.025], [9.963, 1.967, 6.447], [4.356, 5.309, 8.289], [2.359, 4.31, 11.558], [9.2, 5.596, 5.35], [1.507, 4.515, 12.978], [3.029, 0.344, 10.266], [1.65, 10.148, 10.932], [9.341, 10.04, 8.98], [1.372, 5.433, 5.397], [4.016, 4.548, 5.278], [2.956, 5.472, 7.49], [5.168, 4.098, 7.564], [2.117, 0.875, 7.894], [-0.015, 4.054, 12.787], [3.246, 7.139, 5.457], [9.157, 5.873, 8.523], [4.917, 10.314, 12.17], [4.224, 6.766, 23.289], [2.351, 3.435, 17.555], [0.726, 9.581, 23.244], [5.997, 9.744, 19.224], [4.214, 8.52, 19.61], [0.726, 2.961, 21.754], [4.226, 8.212, 21.767], [9.528, 3.24, 17.626], [5.978, 4.376, 21.273], [2.463, 4.672, 19.198], [7.773, 3.224, 19.629], [5.974, 5.984, 17.604], [4.225, 2.96, 21.757], [9.632, 0.704, 17.572], [2.41, 0.874, 17.6], [5.978, 9.626, 21.283], [0.725, 4.326, 23.23], [7.723, 9.58, 23.244], [7.728, 4.327, 23.23], [2.476, 4.375, 21.274], [4.252, 5.752, 19.385], [7.726, 5.731, 19.367], [2.531, 9.916, 19.088], [7.723, 1.522, 23.285], [10.054, 9.625, 14.18], [7.723, 6.767, 23.288], [7.64, 0.456, 19.165], [5.974, 5.622, 22.86], [0.704, 7.238, 17.9], [4.223, 1.52, 23.288], [0.726, 8.214, 21.77], [0.731, 1.962, 17.994], [7.892, 1.973, 17.858], [2.476, 1.846, 21.472], [9.476, 7.1, 21.478], [7.725, 8.214, 21.768], [9.474, 9.626, 21.288], [5.992, 4.577, 19.135], [5.974, 7.099, 21.477], [2.475, 9.627, 21.285], [9.474, 5.621, 22.86], [9.474, 0.379, 22.869], [2.475, 5.622, 22.86], [0.717, 8.513, 19.594], [9.436, 4.622, 19.131], [0.725, 1.523, 23.284], [9.535, 9.859, 19.181], [5.975, 0.375, 22.866], [4.313, 2.348, 15.784], [7.662, 7.182, 17.862], [7.661, 7.538, 15.765], [4.128, 7.073, 15.79], [0.743, 3.216, 19.617], [6.059, 3.089, 17.694], [4.5, 0.501, 18.848], [9.474, 1.847, 21.474], [4.229, 9.578, 23.241], [9.506, 1.625, 13.162], [4.226, 4.326, 23.23], [0.648, 5.762, 19.34], [7.26, 1.046, 16.261], [0.761, 0.527, 19.458], [4.249, 7.202, 17.878], [9.476, 4.375, 21.272], [5.973, 1.847, 21.473], [7.724, 2.962, 21.755], [2.476, 7.101, 21.477], [4.148, 3.24, 19.547], [4.041, 2.176, 17.709], [2.475, 0.377, 22.867], [7.734, 8.437, 19.6], [0.725, 6.767, 23.288], [5.606, 8.277, 14.748], [2.426, 8.586, 17.634], [6.435, 2.671, 15.01], [1.703, 6.104, 13.263], [3.093, 1.624, 14.097], [2.284, 3.726, 14.132], [2.481, 6.078, 17.7], [9.383, 5.983, 17.458], [2.589, 5.397, 15.596], [8.626, 9.821, 15.868], [5.953, 8.577, 17.608], [9.464, 8.546, 17.648], [1.701, 8.558, 14.571], [2.875, 6.658, 11.443], [0.794, 7.018, 15.838], [9.24, 6.047, 15.028]]}, "run_times": ["melt and quench of 2 cells with the learned potential PET-MAD, 64 runs (160 atoms): 2,418 to 5,605 s each on 4 vCPUs (AMD EPYC, Intel Xeon).", "r²SCAN relaxation, 128 runs (160 atoms): 101 to 1,026 s each on 16 vCPUs (AMD EPYC, Intel Xeon).", "HSE06 single point, 4 runs (160 atoms): 413 to 654 s each on 16 vCPUs (AMD EPYC)."]}